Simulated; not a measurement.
{"formula": "FrRbH2", "space_group": "P4/mmm", "property": "spin–orbit splittings at the band edges", "method": {"name": "r²SCAN with spin–orbit coupling", "program": "dft", "known_error": "In our tests on 11 semiconductors with no atom heavier than tellurium, r²SCAN's split-off energies were typically 5% under the measured ones (in Carrier and Wei, arXiv:cond-mat/0403409), while its gaps are usually too narrow, and its spin splittings have had only one test against measurement (Sakano et al., arXiv:1205.3005)."}, "notes": ["The bands, and so the gap, were made self-consistent with spin–orbit coupling, with no atom moved.", "The crystal has an inversion, which with time reversal keeps every level twofold, so no band's spins are split.", "The remaining notes are on the crystal's structure and ground state.", "Nearly all the compounds of Fr from which the hull is built are copies of like elements' compounds, so a missing competing phase is likelier than usual.", "The gap in r²SCAN+rVV10 is typically 20 to 30% too narrow, by our tests."], "values": {"r²SCAN_gap_without_the_coupling_eV": 2.23, "r²SCAN_gap_with_the_coupling_eV": 2.16, "valence_top_at": "R", "conduction_bottom_at": "R", "valence_spin_splitting_meV": 0, "valence_spin_splitting_coefficient_α_eV_Å": 0, "conduction_spin_splitting_meV": 0, "conduction_spin_splitting_coefficient_α_eV_Å": 0}, "structure": {"cell": {"a": 4.395, "c": 6.248}, "sites": [["Fr", "1a", 0, 0, 0], ["Rb", "1d", 0.5, 0.5, 0.5], ["H", "1b", 0, 0, 0.5], ["H", "1c", 0.5, 0.5, 0]], "relaxed_in": "r²SCAN+rVV10", "starting_structure": "a guess, made by putting other elements into another crystal's structure, with its cell estimated from like compounds, by learned potentials and a fit to DFT's volumes"}, "ground_state": {"method": "r²SCAN+rVV10", "program": "dft", "energy_above_hull_meV_per_atom": 25, "magnetic_order": "none"}, "notes_on_the_results": {"notes": ["Without the coupling, neither edge is a threefold level that lies clear of the other bands, so no split-off energy is given."]}, "run_times": {"this_property": ["r²SCAN single point, 2 runs (4 atoms): 2 s (72 k-points) and 5 s (294 k-points) on 4 vCPUs.", "r²SCAN single point with band energies, 3 runs (4 atoms, 72 k-points): from 2 s (bands at 12 k-points) to 6 s (bands at 79 k-points) on 4 vCPUs, summing to 11 s.", "r²SCAN+SOC single point with band energies (4 atoms, 72 k-points, with a search for the band edges over many further k-points): 12 s on 16 vCPUs (AMD EPYC).", "Together these used 4.4 vCPU-minutes."]}}